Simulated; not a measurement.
{"material": "Al(111) on WSi₂(101) (molybdenum disilicide structure)", "family": "metal films on silicides and a germanide", "design": {"metal": "Al(111)", "substrate": "WSi2(101)"}, "interface": "Al(111) on WSi₂(101) (molybdenum disilicide structure)", "metal_structure": "fcc", "model": "A clean film on a clean face, at 0 K. It is strained to a common cell with at least six of its atoms to a layer, and never to a smaller one or a multiple of that, even where the two lattices match, so it usually meets the face at many different sites. The work of adhesion is the work to part them, or twice the metal's surface energy if that is less. The contact angle follows from it by the Young–Dupré equation.", "method": "r²SCAN+rVV10 with PAW at 450 eV, in the DFT code. The learned potential PET-MAD searched for the face's reconstruction and the film's placing, and DFT relaxed the lowest that it found, with the ceramic's lower half held and the film's outer layers rigid. There is no dipole correction. Each material's crystal and surface energy, and an insulator's band edges, were calculated once beforehand, and aren't among this design's timed runs.", "check_against_measurements": {"summary": "No measurement of wetting was found for these crystals, so the values are unchecked. On insulating oxides and halides, the same method's changes were 0.73 J/m² off, against 0.84 for predicting none.", "properties": {}}, "work_of_adhesion_J_per_m2": 2.06, "work_to_part_J_per_m2": 2.38, "work_to_part_before_sides_relax_J_per_m2": 2.74, "work_to_part_by_PET_MAD_J_per_m2": 2.1, "given_back_as_sides_relax_J_per_m2": {"film": 0.3, "ceramic": 0.06}, "contact_angle_degrees": 0, "metal_surface_energy_J_per_m2": 1.03, "ceramic_surface_energy_mean_of_both_faces_J_per_m2": 2.57, "first_layer_above_highest_ceramic_atom_angstrom": 1.95, "first_layer_to_nearest_ceramic_atom": {"Al–Si": {"least_angstrom": 2.44, "mean_angstrom": 2.54, "film_atoms": 12, "film_atoms_near_the_least": 12, "near_means_within_angstrom": 0.35}, "Al–W": {"least_angstrom": 2.73, "mean_angstrom": 3.19, "film_atoms": 12, "film_atoms_near_the_least": 8, "near_means_within_angstrom": 0.35}}, "in_the_top_angstrom_of_a_cell_of_the_bare_face": "1 Si and 1 W", "area_angstrom2": 81.1, "film_principal_strains": [-0.004, -0.0159], "angle_as_laid_between_film_shortest_in_plane_bond_and_face_shortest_repeat_degrees": 30.3, "k_mesh": [3, 3, 1], "crystals": ["WSi₂ is indexed in I4/mmm, with a = 3.205 Å, c = 7.796 Å, as DFT relaxed it. It started from the Crystallography Open Database's entry 1532195, which PET-MAD relaxed first."], "structure_relaxed_by_PET_MAD": {"cell_angstrom": [[-7.878, 2.996, 0.0], [-3.418, -8.988, 0.0], [0.0, 0.0, 27.702]], "elements": ["Si", "Si", "Si", "Si", "Si", "Si", "W", "W", "W", "W", "W", "W", "Si", "Si", "Si", "Si", "Si", "Si", "Si", "Si", "Si", "Si", "Si", "Si", "W", "W", "W", "W", "W", "W", "Si", "Si", "Si", "Si", "Si", "Si", "Si", "Si", "Si", "Si", "Si", "Si", "W", "W", "W", "W", "W", "W", "Si", "Si", "Si", "Si", "Si", "Si", "Al", "Al", "Al", "Al", "Al", "Al", "Al", "Al", "Al", "Al", "Al", "Al", "Al", "Al", "Al", "Al", "Al", "Al", "Al", "Al", "Al", "Al", "Al", "Al", "Al", "Al", "Al", "Al", "Al", "Al", "Al", "Al", "Al", "Al", "Al", "Al", "Al", "Al", "Al", "Al", "Al", "Al", "Al", "Al", "Al", "Al", "Al", "Al"], "positions_angstrom": [[-5.544, -4.75, 5.5], [-10.053, -4.75, 5.5], [-4.405, -1.754, 5.5], [-8.914, -1.754, 5.5], [-6.684, -7.746, 5.5], [-7.774, 1.242, 5.5], [-3.324, -3.881, 6.45], [-7.833, -3.881, 6.45], [-2.185, -0.885, 6.45], [-6.694, -0.885, 6.45], [-4.464, -6.877, 6.45], [-5.554, 2.111, 6.45], [-5.611, -3.011, 7.328], [-10.12, -3.011, 7.328], [-4.471, -0.015, 7.328], [-8.98, -0.015, 7.328], [-6.75, -6.007, 7.328], [-7.841, 2.981, 7.328], [-4.492, -5.151, 8.339], [-9.001, -5.151, 8.339], [-3.353, -2.155, 8.339], [-7.862, -2.155, 8.339], [-2.213, 0.842, 8.339], [-6.722, 0.842, 8.339], [-2.23, -4.296, 9.342], [-6.739, -4.296, 9.342], [-1.091, -1.3, 9.342], [-5.6, -1.3, 9.342], [-3.37, -7.292, 9.342], [-4.46, 1.696, 9.342], [-4.491, -3.441, 10.328], [-8.995, -3.431, 10.326], [-3.355, -0.439, 10.34], [-7.862, -0.44, 10.336], [-5.633, -6.432, 10.334], [-6.725, 2.555, 10.34], [-3.35, -5.587, 11.283], [-7.867, -5.596, 11.303], [-2.208, -2.58, 11.306], [-6.713, -2.579, 11.289], [-1.086, 0.412, 11.291], [-5.592, 0.412, 11.297], [-5.624, -4.73, 12.264], [-10.134, -4.71, 12.288], [-4.48, -1.732, 12.294], [-8.981, -1.718, 12.272], [-3.344, 1.254, 12.294], [-7.838, 1.282, 12.29], [-3.399, -3.894, 13.119], [-7.881, -3.832, 13.104], [-2.257, -0.844, 13.152], [-6.776, -0.865, 13.174], [-4.538, -6.824, 13.152], [-5.637, 2.142, 13.158], [-11.222, -5.831, 14.513], [-13.269, -7.424, 15.499], [-9.634, -1.092, 15.057], [-11.894, -2.609, 15.304], [-13.765, -4.671, 15.125], [-15.856, -6.2, 14.552], [-12.355, 0.142, 15.135], [-14.438, -1.765, 15.086], [-8.508, -6.606, 15.522], [-10.638, -8.332, 15.154], [-7.157, -2.142, 15.323], [-9.379, -3.926, 15.098], [-9.755, -5.276, 17.518], [-11.833, -7.028, 17.634], [-8.036, -0.787, 17.505], [-10.183, -2.547, 17.485], [-12.337, -4.306, 17.535], [-14.54, -6.042, 17.47], [-10.678, 0.162, 17.592], [-12.839, -1.515, 17.568], [-14.907, -3.307, 17.644], [-9.258, -8.07, 17.615], [-13.277, 1.226, 17.501], [-7.581, -3.58, 17.588], [-8.125, -5.052, 19.898], [-10.293, -6.8, 19.898], [-6.416, -0.558, 19.898], [-8.584, -2.306, 19.898], [-10.751, -4.053, 19.898], [-12.919, -5.801, 19.898], [-9.042, 0.441, 19.898], [-11.21, -1.307, 19.898], [-13.377, -3.055, 19.898], [-15.545, -4.802, 19.898], [-11.668, 1.439, 19.898], [-13.836, -0.308, 19.898], [-11.321, -5.552, 22.202], [-13.488, -7.299, 22.202], [-9.612, -1.057, 22.202], [-11.779, -2.805, 22.202], [-13.947, -4.553, 22.202], [-16.115, -6.301, 22.202], [-12.238, -0.059, 22.202], [-14.406, -1.806, 22.202], [-8.695, -6.55, 22.202], [-10.862, -8.298, 22.202], [-6.986, -2.056, 22.202], [-9.153, -3.804, 22.202]]}, "structure_relaxed_by_DFT": {"cell_angstrom": [[-7.878, 2.996, 0.0], [-3.418, -8.988, 0.0], [0.0, 0.0, 27.702]], "elements": ["Si", "Si", "Si", "Si", "Si", "Si", "W", "W", "W", "W", "W", "W", "Si", "Si", "Si", "Si", "Si", "Si", "Si", "Si", "Si", "Si", "Si", "Si", "W", "W", "W", "W", "W", "W", "Si", "Si", "Si", "Si", "Si", "Si", "Si", "Si", "Si", "Si", "Si", "Si", "W", "W", "W", "W", "W", "W", "Si", "Si", "Si", "Si", "Si", "Si", "Al", "Al", "Al", "Al", "Al", "Al", "Al", "Al", "Al", "Al", "Al", "Al", "Al", "Al", "Al", "Al", "Al", "Al", "Al", "Al", "Al", "Al", "Al", "Al", "Al", "Al", "Al", "Al", "Al", "Al", "Al", "Al", "Al", "Al", "Al", "Al", "Al", "Al", "Al", "Al", "Al", "Al", "Al", "Al", "Al", "Al", "Al", "Al"], "positions_angstrom": [[-5.544, -4.75, 5.5], [-10.053, -4.75, 5.5], [-4.405, -1.754, 5.5], [-8.914, -1.754, 5.5], [-6.684, -7.746, 5.5], [-7.774, 1.242, 5.5], [-3.324, -3.881, 6.45], [-7.833, -3.881, 6.45], [-2.185, -0.885, 6.45], [-6.694, -0.885, 6.45], [-4.464, -6.877, 6.45], [-5.554, 2.111, 6.45], [-5.611, -3.011, 7.328], [-10.12, -3.011, 7.328], [-4.471, -0.015, 7.328], [-8.98, -0.015, 7.328], [-6.75, -6.007, 7.328], [-7.841, 2.981, 7.328], [-4.492, -5.151, 8.339], [-9.001, -5.151, 8.339], [-3.353, -2.155, 8.339], [-7.862, -2.155, 8.339], [-2.213, 0.842, 8.339], [-6.722, 0.842, 8.339], [-2.23, -4.296, 9.342], [-6.739, -4.296, 9.342], [-1.091, -1.3, 9.342], [-5.6, -1.3, 9.342], [-3.37, -7.292, 9.342], [-4.46, 1.696, 9.342], [-4.488, -3.443, 10.321], [-8.991, -3.43, 10.322], [-3.351, -0.444, 10.339], [-7.86, -0.445, 10.332], [-5.627, -6.431, 10.328], [-6.719, 2.557, 10.337], [-3.361, -5.584, 11.298], [-7.876, -5.59, 11.31], [-2.218, -2.577, 11.322], [-6.725, -2.576, 11.307], [-1.1, 0.413, 11.295], [-5.606, 0.418, 11.3], [-5.647, -4.716, 12.246], [-10.153, -4.7, 12.267], [-4.502, -1.728, 12.28], [-9.006, -1.715, 12.262], [-3.365, 1.263, 12.272], [-7.861, 1.291, 12.274], [-3.411, -3.884, 13.112], [-7.904, -3.846, 13.101], [-2.277, -0.842, 13.158], [-6.791, -0.845, 13.168], [-4.565, -6.826, 13.148], [-5.651, 2.158, 13.154], [-11.22, -5.818, 14.515], [-13.299, -7.344, 15.53], [-9.71, -1.037, 15.089], [-11.954, -2.577, 15.301], [-13.799, -4.644, 15.129], [-15.87, -6.188, 14.543], [-12.438, 0.163, 15.07], [-14.511, -1.742, 15.099], [-8.558, -6.596, 15.525], [-10.686, -8.338, 15.167], [-7.243, -2.11, 15.319], [-9.442, -3.872, 15.077], [-9.782, -5.246, 17.563], [-11.822, -7.034, 17.672], [-8.03, -0.802, 17.607], [-10.212, -2.531, 17.544], [-12.357, -4.299, 17.56], [-14.531, -6.03, 17.602], [-10.673, 0.162, 17.616], [-12.868, -1.508, 17.625], [-14.949, -3.294, 17.678], [-9.246, -8.078, 17.633], [-13.258, 1.234, 17.523], [-7.612, -3.569, 17.612], [-8.13, -5.057, 19.964], [-10.298, -6.805, 19.964], [-6.421, -0.563, 19.964], [-8.589, -2.31, 19.964], [-10.756, -4.058, 19.964], [-12.924, -5.806, 19.964], [-9.047, 0.436, 19.964], [-11.215, -1.312, 19.964], [-13.382, -3.06, 19.964], [-15.55, -4.807, 19.964], [-11.673, 1.435, 19.964], [-13.841, -0.313, 19.964], [-11.326, -5.556, 22.267], [-13.494, -7.304, 22.267], [-9.617, -1.062, 22.267], [-11.784, -2.81, 22.267], [-13.952, -4.558, 22.267], [-16.12, -6.305, 22.267], [-12.243, -0.063, 22.267], [-14.411, -1.811, 22.267], [-8.7, -6.555, 22.267], [-10.868, -8.303, 22.267], [-6.991, -2.061, 22.267], [-9.158, -3.808, 22.267]]}, "work_of_adhesion_is_capped": "The calculated work to part is larger than the metal's own work of cohesion, so the work of adhesion is the latter. The work to part is the interface's, and a margin of under about 0.1 J/m² doesn't settle which would break first.", "run_times": ["search of a film's placings with PET-MAD (102 atoms): 75 s on 16 vCPUs (AMD EPYC).", "r²SCAN+rVV10 relaxation of a slab, 5 runs (48 to 102 atoms): 20 to 279 s each on 16 vCPUs (AMD EPYC, Intel Xeon)."]}